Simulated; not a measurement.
{"formula": "ZnSeO3", "space_group": "Pbca", "property": "relaxed structure and ground state", "method": {"name": "PBE+D3", "program": "dft", "in_general": "The crystal is relaxed with density functional theory in a plane-wave PAW code, using PBE+D3, with spin. That is PBE, a GGA functional, with the D3(BJ) correction for dispersion forces. DFT starts from a learned potential's guess (PET-MAD or PET-OMat) where that lies near the starting structure, and from the starting structure too where the guess goes far. A few collinear magnetic orders are tried wherever a moment survives, and the relaxation keeps the starting symmetry unless such an order lowers it. All this is at 0 K, for perfectly ordered crystals, without zero-point energy, spin–orbit coupling or a Hubbard U."}, "values": {"volume_Å3_per_atom": 13.59, "density_g_per_cm3": 4.7, "formation_energy_eV_per_atom": -1.092, "band_gap_eV": 4.06, "least_direct_gap_eV": 4.09, "magnetic_order": "none"}, "structure": {"cell": {"a": 6.255, "b": 12.067, "c": 7.201}, "sites": [["Zn", "8c", 0.1374, 0.0952, 0.107], ["Se", "8c", 0.1119, 0.1445, 0.5468], ["O", "8c", 0.0161, 0.5915, 0.1518], ["O", "8c", 0.1542, 0.5675, 0.538], ["O", "8c", 0.2043, 0.2321, 0.9611]], "relaxed_in": "PBE+D3", "starting_structure": "a measured one from the Crystallography Open Database", "before_relaxation": {"space_group": "Pbca", "cell": {"a": 6.225, "b": 11.976, "c": 7.188}, "sites": [["Zn", "8c", 0.1352, 0.0957, 0.1074], ["Se", "8c", 0.1118, 0.1425, 0.5445], ["O", "8c", 0.0154, 0.5932, 0.1518], ["O", "8c", 0.1602, 0.5655, 0.5311], ["O", "8c", 0.202, 0.234, 0.9657]]}}, "measured": ["Measured at an unlisted temperature: a = 6.225 Å, b = 11.976 Å and c = 7.188 Å (Bensch and Günter, Zeitschrift für Kristallographie 174, 291, 1986; COD 9017370). The relaxed volume is 1.4% larger. In the measured cell, the relaxed fractional coordinates put every atom within 0.07 Å of its measured place."], "notes_on_the_results": {"notes": ["Relaxed ZnSeO₃: space group Pbca, 40 atoms in the primitive cell, 13.59 Å³ per atom, 4.70 g/cm³", "Neighbours: Zn has 5 O at 1.98 to 2.19 Å. Se has 3 O (1 at 1.71, 1 at 1.73 and 1 at 1.76 Å) [SeO₃ trigonal pyramid]. O1 has 1 Se at 1.76 Å and 2 Zn at 1.98 and 2.19 Å. O2 has 1 Se at 1.73 Å and 2 Zn at 2.03 and 2.13 Å. O3 has 1 Se at 1.71 Å and 1 Zn at 2.00 Å (Se–O–Zn 117°). The shortest Zn–Zn distance is 3.26 Å.", "Formation energy: −1.092 eV per atom, from hcp Zn (space group P6_3/mmc), trigonal Se (space group P3_121) and O₂ molecules.", "Magnetism: no moments survive from a start with parallel spins.", "Band gap (PBE+D3): 4.06 eV, indirect, from a point near k = (0.22, 0, 0.33) to a point near k = (0, 0, 0.2). At their nearest, the two edges' k-points lie 0.25 Å⁻¹ apart. The least direct gap is 4.09 eV, at a point near k = (0, 0, 0.29). Here k is in the reciprocal axes of the conventional cell."]}, "run_times": {"this_calculation": ["The learned potential PET-MAD, first guess at the structure, which DFT may not use (40 atoms): 11 s on 4 vCPUs (Intel Xeon).", "PBE+D3 single point (40 atoms, 18 k-points, spin-polarised): 58 s on 4 vCPUs (Intel Xeon).", "PBE+D3 single point (40 atoms, 90 k-points): 9 s on 16 vCPUs (AMD EPYC).", "PBE+D3 relaxation (40 atoms, 18 k-points, 6 steps): 14 s on 16 vCPUs (AMD EPYC).", "PBE+D3 single point with band energies, 2 runs (40 atoms, 18 k-points): 14 s (bands at 27 k-points) and 22 s (bands at 60 k-points) on 16 vCPUs.", "s-dftd3, D3 dispersion energies at several volumes (40 atoms): 1 s on 4 vCPUs (Intel Xeon).", "Together these used 20 vCPU-minutes."]}}